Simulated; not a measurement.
{"formula": "Li2NiF4", "space_group": "Imma", "property": "relaxed structure and formation energy", "method": {"name": "r²SCAN+U (U = 2.4 eV on Ni)", "program": "dft", "known_error": "On oxides and halides with a U in our tests, it missed measured formation enthalpies by 0.03 eV per atom and volumes by 1% on average. Its competing phases and elements may have used any of our builds. Put on one zero, their energies agreed within 0.13 meV per atom in nine of ten, but about one magnetic run in fifty ended in another state."}, "notes": ["A learned potential took the relaxation's first steps, and DFT finished it. No distortion of lower symmetry was looked for, except any that an order of spins or orbitals brings, so the crystal may be unstable against one.", "The hull is built from a list of measured and predicted phases of these elements, in the same method. Most of those were relaxed by a learned potential and then loosely by DFT, which in a few left the potential's cell as it was.", "The energies of the metals with a U, and of O₂, F₂ and Cl₂, each have a shift that is fitted to measured formation enthalpies.", "In our tests on fluorides of Cr and Co, the method favoured the metal's higher valence by about 0.2 eV per metal atom, which bears on the energy above the hull.", "A label such as Li1 counts that element's sites, in the structure's order.", "The formation energy is relative to bcc Li, Ni's fitted energy and F₂'s fitted energy.", "The relaxed crystal is itself among the listed phases, one from the Materials Project.", "Its gap is called direct or indirect in the zone of the magnetic cell, which is twice as large as the crystal's primitive cell and folds its bands.", "In our tests on five chlorides and bromides, the gap in r²SCAN with a U was up to 1.5 eV too narrow. We have tested no fluoride, whose gap may be several eV too narrow.", "r²SCAN+U can choose the wrong magnetic order, or give one to a crystal that really has none."], "structure": {"cell": {"a": 5.774, "b": 5.931, "c": 8.263}, "sites": [["Li", "4c", 0.25, 0.25, 0.25], ["Li", "4e", 0, 0.25, 0.6362], ["Ni", "4a", 0, 0, 0], ["F", "8h", 0, 0.0159, 0.239], ["F", "8i", 0.2369, 0.25, 0.0029]], "relaxed_in": "r²SCAN+U (U = 2.4 eV on Ni)", "before_relaxation": {"source": "a calculated one from the Materials Project", "space_group": "Imma", "cell": {"a": 5.754, "b": 5.899, "c": 8.2}, "sites": [["Li", "4c", 0.25, 0.25, 0.25], ["Li", "4e", 0, 0.25, 0.6354], ["Ni", "4a", 0, 0, 0], ["F", "8h", 0, 0.0161, 0.2401], ["F", "8i", 0.2376, 0.25, 0.0032]]}}, "values": {"formation_energy_eV_per_atom": -2.801, "energy_above_hull_meV_per_atom": 6, "band_gap_eV": 5.25, "gap_is_direct": false, "least_direct_gap_eV": 5.32, "density_g_per_cm3": 3.49, "volume_Å3_per_atom": 10.11, "magnetic_order": "antiferromagnetic", "kind_of_order_is_decided_in_this_method": true, "net_moment_μB_per_formula_unit": 0.0, "dimensions_of_bonding": 3, "is_polar": false, "nearest_neighbours_Å": {"Li–F": 1.88, "Ni–F": 1.98}, "neighbours": {"Li1": "6 F (4 at 2.00 and 2 at 2.04 Å) [LiF₆ octahedron, angles 86 to 94°]", "Li2": "4 F (2 at 1.88 and 2 at 1.91 Å) [LiF₄ tetrahedron, angles 106 to 114°]", "Ni": "6 F (2 at 1.98 and 4 at 2.02 Å) [NiF₆ octahedron, angles 85 to 95°]", "F1": "3 Li (1 at 1.88 and 2 at 2.00 Å) and 1 Ni at 1.98 Å", "F2": "2 Li at 1.91 and 2.04 Å and 2 Ni at 2.02 Å"}, "shortest_distances_of_other_pairs_Å": {"Li–Li": 2.89, "Li–Ni": 2.92, "Ni–Ni": 2.97}, "lowest_mixture_of_other_formulas": [{"formula": "LiF", "space_group": "Fm-3m", "share_of_atoms": 0.571, "formation_energy_eV_per_atom": -3.182, "structure_is_from": "the Materials Project"}, {"formula": "NiF2", "space_group": "P4_2/mnm", "share_of_atoms": 0.429, "formation_energy_eV_per_atom": -2.309, "structure_is_from": "the Materials Project"}], "energy_above_that_mixture_meV_per_atom": 6}, "measured": ["Measured on NiLi2F4 (inverse spinel, Fd-3m): density 3.44 g/cm³."], "notes_on_the_results": {"notes": ["Through its 6 F, Li1 shares edges with 2 Li and 4 Ni, and corners with 6 Li (Li–F–Li 124 to 125°). Through its 4 F, Li2 shares corners with 6 Li (Li–F–Li 124 to 125°) and 6 Ni. Through its 6 F, Ni shares edges with 4 Li and 2 Ni, and corners with 6 Li.", "Another structure of this formula, one built by analogy in space group P4_322, lies 3 meV per atom below the crystal, which counts as a tie, and has nearly the same volume.", "Occupations of the d shells' natural orbitals, out of 1 for each spin, with U = 2.4 eV on Ni: Ni, majority 1.00 × 5 and minority 1.00 × 3, 0.12, 0.10."]}, "run_times": {"relaxation_and_ground_state": ["The learned potential PET-OMat, first guess at the structure, which DFT may not use (14 atoms): 9 s on 4 vCPUs (Intel Xeon).", "r²SCAN+U single point, 14 runs: from 4 s (14 atoms, 48 k-points, light settings) to 51 s (28 atoms, 150 k-points, spin-polarised) on 4 vCPUs, summing to 4.0 min.", "r²SCAN+U single point (14 atoms, 300 k-points, spin-polarised): 12 s on 16 vCPUs (Intel Xeon).", "r²SCAN+U relaxation (14 atoms, 4×4×4 k-mesh, spin-polarised, 6 steps): 14 s on 4 vCPUs (Intel Xeon 6975P-C).", "r²SCAN+U single point with band energies, 2 runs (28 atoms, 150 k-points, spin-polarised): 22 s (bands at 73 k-points) and 28 s (bands at 26 k-points) on 16 vCPUs.", "Together these used 34 vCPU-minutes."]}}